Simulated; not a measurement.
{"formula": "C8H22I4N2Pb", "space_group": "P2_1/c", "property": "relaxed structure and formation energy", "method": {"name": "r²SCAN+rVV10", "program": "dft", "known_error": "On molecular and organic crystals with hydrogen in our tests, none with a Hubbard U, it put 14 formation energies 0.1 eV per atom below their measured enthalpies, and made volumes 5% too small, on average. Its competing phases and elements may have used any of our builds. Put on one zero, their energies agreed within 0.13 meV per atom in nine of ten, but about one magnetic run in fifty ended in another state."}, "notes": ["The values with spin–orbit coupling rest on a further run, with no atom moved. All the others leave it out.", "The hull is built from a list of measured and predicted phases of these elements, in the same method. Most of those were relaxed by a learned potential and then loosely by DFT, which in a few left the potential's cell as it was.", "Without spin–orbit coupling, which lowers free atoms of Tl, Pb, Bi and Po, the cohesive energy is too high.", "The formation energy leaves out zero-point energy, which matters with so much hydrogen, and in our tests those of compounds rich in N–H bonds lay 0.06 to 0.19 eV per atom below their measured enthalpies.", "An organic compound can lie far above the hull and still keep, since its bonds change only over high barriers.", "The groups are judged by their atoms' distances, and leave out bonds to metals.", "A label such as H1 counts that element's sites, in the structure's order.", "The formation energy is relative to N₂ molecules, H₂ molecules, fcc Pb, graphite and solid I₂.", "Our list of phases has no other structure of this formula, so none was compared.", "Without spin–orbit coupling, the gap in r²SCAN+rVV10 of a halide of Tl or Pb is typically about 10% too narrow.", "With spin–orbit coupling a gap in r²SCAN+rVV10 is usually too narrow, so it needn't be nearer the real one than the gap without."], "caution": "Some of these results are doubtful; see the notes after them.", "values": {"formation_energy_eV_per_atom": -0.299, "energy_above_hull_meV_per_atom": 44, "cohesive_energy_eV_per_atom": 3.86, "band_gap_eV": 2.52, "gap_is_direct": true, "least_direct_gap_eV": 2.52, "density_g_per_cm3": 2.97, "volume_Å3_per_atom": 13.01, "magnetic_order": "none", "formation_energy_with_spin_orbit_eV_per_atom": -0.291, "band_gap_with_spin_orbit_eV": 1.77, "least_direct_gap_with_spin_orbit_eV": 1.77, "covalent_groups_of_non_metals_per_formula_unit": {"C8H22N2": 1}, "dimensions_of_bonding": 2, "is_polar": false, "nearest_neighbours_Å": {"N–H": 1.03, "H–C": 1.09, "H–I": 2.56, "Pb–I": 3.19}, "neighbours": {"N": "3 H (2 at 1.03 and 1 at 1.04 Å) and 1 C at 1.49 Å", "H1, H2 and H3": "1 N at 1.03 to 1.04 Å, facing 1 I at 2.56 to 2.65 Å (N–H···I 146 to 175°)", "H4, H5, H6, H7, H8, H9, H10 and H11": "1 C at 1.09 to 1.10 Å", "Pb": "6 I (2 at 3.19 and 4 at 3.21 Å) [PbI₆ octahedron, angles 86 to 94°]", "C1": "2 H at 1.09 Å (109° apart), 1 N at 1.49 Å and 1 C at 1.51 Å (N–C–C 110°)", "C2, C3 and C4": "2 H at 1.09 to 1.10 Å (106 to 107° apart) and 2 C at 1.51 to 1.53 Å (C–C–C 112 to 114°)", "I1": "1 H at 2.64 Å (bonded to another atom) and 2 Pb at 3.19 and 3.21 Å (Pb–I–Pb 144°)", "I2": "1 H at 2.56 Å (bonded to another atom) and 1 Pb at 3.21 Å"}, "lowest_mixture_of_other_formulas": [{"formula": "CH4", "space_group": "I-43m", "share_of_atoms": 0.473, "formation_energy_eV_per_atom": -0.258, "structure_is_from": "the Materials Project"}, {"formula": "NH4I", "space_group": "P4/nmm", "share_of_atoms": 0.324, "formation_energy_eV_per_atom": -0.499, "structure_is_from": "the Materials Project"}, {"formula": "C", "share_of_atoms": 0.122}, {"formula": "PbI2", "space_group": "P6_3mc", "share_of_atoms": 0.081, "formation_energy_eV_per_atom": -0.732, "structure_is_from": "the Materials Project"}], "energy_above_that_mixture_meV_per_atom": 44}, "structure": {"cell": {"a": 13.538, "b": 8.207, "c": 9.015, "beta": 106.07}, "sites": [["N", "4e", 0.2051, 0.0134, 0.4968], ["H", "4e", 0.1465, 0.5349, 0.0355], ["H", "4e", 0.185, 0.4911, 0.878], ["H", "4e", 0.212, 0.1353, 0.5278], ["H", "4e", 0.2882, 0.7045, 0.0404], ["H", "4e", 0.2855, 0.5815, 0.2937], ["H", "4e", 0.3576, 0.5332, 0.0024], ["H", "4e", 0.3501, 0.0909, 0.7528], ["H", "4e", 0.4358, 0.7564, 0.2908], ["H", "4e", 0.4318, 0.6299, 0.5415], ["H", "4e", 0.4431, 0.1632, 0.9745], ["H", "4e", 0.502, 0.5861, 0.2492], ["Pb", "2a", 0, 0, 0], ["C", "4e", 0.3037, 0.5752, 0.0647], ["C", "4e", 0.3426, 0.541, 0.2361], ["C", "4e", 0.4452, 0.6245, 0.3087], ["C", "4e", 0.4875, 0.5896, 0.4812], ["I", "4e", 0.0458, 0.6808, 0.2102], ["I", "4e", 0.2421, 0.0702, 0.1247]], "relaxed_in": "r²SCAN+rVV10", "before_relaxation": {"source": "a measured one from the Crystallography Open Database", "space_group": "P2_1/c", "cell": {"a": 13.815, "b": 8.382, "c": 9.026, "beta": 106.75}, "sites": [["N", "4e", 0.2001, 0.0134, 0.5079], ["H", "4e", 0.1572, 0.5227, 0.0572], ["H", "4e", 0.175, 0.5051, 0.907], ["H", "4e", 0.209, 0.1178, 0.5241], ["H", "4e", 0.2885, 0.6825, 0.0466], ["H", "4e", 0.2956, 0.5847, 0.2925], ["H", "4e", 0.3446, 0.5297, 0.0132], ["H", "4e", 0.3474, 0.0724, 0.7591], ["H", "4e", 0.4383, 0.7326, 0.2843], ["H", "4e", 0.4422, 0.6282, 0.5304], ["H", "4e", 0.4486, 0.1474, 0.9857], ["H", "4e", 0.49, 0.5765, 0.2482], ["Pb", "2a", 0, 0, 0], ["C", "4e", 0.2978, 0.569, 0.0668], ["C", "4e", 0.3415, 0.541, 0.2391], ["C", "4e", 0.4443, 0.618, 0.3026], ["C", "4e", 0.489, 0.5874, 0.4775], ["I", "4e", 0.044, 0.6911, 0.2178], ["I", "4e", 0.2365, 0.0729, 0.1305]]}}, "measured": ["Measured at an unlisted temperature: a = 13.815 Å, b = 8.382 Å, c = 9.026 Å and β = 106.75° (Lemmerer and Billing, CrystEngComm, 2012; COD 7207477). The relaxed volume is 3.8% smaller. In the measured cell, the relaxed fractional coordinates put every atom but H within 0.14 Å of its measured place, and every H within 0.35 Å. A measured place of H is often rough, above all where it was found with X-rays, which hardly see H and put it too near the atom that it is bonded to."], "notes_on_the_results": {"notes": ["DFT reaches this structure both by itself and after a learned potential has taken the relaxation's first steps. No distortion of lower symmetry was looked for, except any that an order of spins or orbitals brings, so the crystal may be unstable against one.", "Through its 6 I, Pb shares corners with 4 Pb (Pb–I–Pb 144°). That count leaves out N and C.", "The strongest bonds, judged by their lengths, form layers and separate C₈H₂₂N₂ groups, and the shortest contact between those is H–H at 2.37 Å. That joins two of one kind of part, and not parts of different kinds. Between atoms other than H it is N–I at 3.56 Å.", "No moments survive from a start with parallel spins.", "The band gap is direct, at Γ.", "Its band edges weren't searched for again with spin–orbit coupling, so its gap with that may be too wide."]}, "run_times": {"relaxation_and_ground_state": ["The learned potential PET-MAD, first guess at the structure, which DFT may not use (74 atoms): 37 s on 4 vCPUs (AMD EPYC).", "r²SCAN+rVV10 single point, 3 runs (74 atoms): from 9 s (8 k-points) to 18 s (12 k-points, spin-polarised) on 16 vCPUs (AMD EPYC), summing to 45 s.", "r²SCAN+rVV10 relaxation, 3 runs (74 atoms): from 23 s (8 k-points, 7 steps) to 35 s (12 k-points, 9 steps) on 16 vCPUs (AMD EPYC), summing to 88 s.", "r²SCAN+rVV10 single point with band energies, 2 runs (74 atoms, 12 k-points): 12 s (bands at 5 k-points) and 35 s (bands at 43 k-points) on 16 vCPUs (AMD EPYC).", "r²SCAN+rVV10+SOC single point with band energies (74 atoms, 8 k-points, bands at 12 k-points): 44 s on 16 vCPUs (AMD EPYC).", "Together these used 62 vCPU-minutes."]}}